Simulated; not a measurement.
{"formula": "BiHfZrO6", "space_group": "Cmm2", "property": "band gap", "method": {"name": "HSE06, without phonons or spin–orbit coupling, but for the values that name the coupling", "program": "dft", "known_error": "In our tests on 150 semiconductors to which it gave 1 to 4 eV, HSE06 missed the measured gap by 0.3 eV on average, and was up to about 1 eV too narrow in ionic ones."}, "notes": ["HSE06's band edges were sought on its k-mesh, at points where the ground state's bands lie at or near their edges, and where its own levels pointed to a narrower gap. So a place that symmetry doesn't fix is usually taken from those bands, and is only rough.", "The change that spin–orbit coupling makes to the gap is from HSE06 made self-consistent with it.", "Coordinates of k are in the reciprocal axes of the conventional cell."], "values": {"band_gap_eV": 1.33, "gap_type": "indirect", "valence_top_at": "near k = (0, 0.5, 0.5)", "conduction_bottom_at": "zone-boundary point k = (0, 1, 0)", "least_direct_gap_eV": 1.66, "least_direct_gap_at": "near k = (0, 0.54, 0.5)", "band_gap_with_spin_orbit_eV": 1.33, "least_direct_gap_with_spin_orbit_eV": 1.65}, "structure": {"cell": {"a": 6.924, "b": 7.049, "c": 9.979}, "sites": [["Bi", "2a", 0, 0, 0], ["Bi", "2b", 0, 0.5, 0.4992], ["Hf", "2a", 0, 0, 0.3345], ["Hf", "2b", 0, 0.5, 0.8337], ["Zr", "2a", 0, 0, 0.6664], ["Zr", "2b", 0, 0.5, 0.1636], ["O", "4d", 0.1936, 0, 0.4989], ["O", "4d", 0.2033, 0, 0.1883], ["O", "4d", 0.2042, 0, 0.8124], ["O", "4e", 0, 0.3028, 0.338], ["O", "4e", 0, 0.3055, 0.6625], ["O", "4e", 0, 0.3228, 0.9977]], "relaxed_in": "r²SCAN", "starting_structure": "a calculated one from the Alexandria database"}, "ground_state": {"method": "r²SCAN", "program": "dft", "energy_above_hull_meV_per_atom": 87, "band_gap_eV": 0.66, "band_gap_with_spin_orbit_eV": 0.66, "magnetic_order": "none"}, "run_times": {"this_property": ["HSE06 single point with band energies, 2 runs (18 atoms, bands at 2 k-points): 18 s (16 k-points) and 55 s (64 k-points) on 16 vCPUs (AMD EPYC).", "HSE06+SOC single point with band energies (18 atoms, 16 k-points, bands at 2 k-points): 2.4 min on 16 vCPUs (AMD EPYC).", "Together these used 58 vCPU-minutes."]}}